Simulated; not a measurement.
{"formula": "AgZnF4", "space_group": "P2_1/c", "property": "Raman spectrum", "method": {"name": "harmonic modes at Γ, from force constants by displacements in r²SCAN, and Raman tensors by perturbation theory in PBEsol, with Placzek's formula for a powder's areas at 532 nm and 300 K, off resonance", "program": "The DFT code, with our own scripts for the modes, their symmetries and their areas", "known_error": "In our tests on 11 magnets with a gap, ten of them with a U, half of 62 measured Raman lines were met within 1.2%, and nine in ten within 3.8%."}, "notes": ["Strongest means of largest area. Widths aren't calculated, and a narrow line may stand taller.", "At third order the DFT code takes a magnet only in a GGA without a U, whose gap is usually far too narrow, and the response may then be several times too large. So the lines' areas, the permittivity and any longitudinal frequency are unsettled, and nothing that rests on them counts as a value.", "Only a few kinds of bond are examined in naming a mode's motion, so it may also stretch others.", "The magnetic order has less symmetry than the atoms, and the modes are averaged over its domains, so any splitting that it causes is left out.", "Scattering by magnons is left out.", "The remaining notes are on the crystal's structure and ground state.", "r²SCAN can choose the wrong magnetic order, or give one to a crystal that really has none."], "caution": "Some of these results are doubtful; see the notes after them.", "values": {"lines_allowed_by_symmetry": 12, "strongest_line_cm-1": null, "strongest_line_percent_of_area": null, "strongest_line_efficiency_1e-9_per_cm_per_sr": null, "total_efficiency_1e-9_per_cm_per_sr": null, "lines": [{"frequency_cm-1": 70, "symmetry": "Ag", "area_percent_of_strongest": null, "kinetic_energy_and_motion": "F 100%"}, {"frequency_cm-1": 123, "symmetry": "Bg", "area_percent_of_strongest": null, "kinetic_energy_and_motion": "F 100%; stretches Ag–F"}, {"frequency_cm-1": 147, "symmetry": "Ag", "area_percent_of_strongest": null, "kinetic_energy_and_motion": "F 100%; stretches Ag–F"}, {"frequency_cm-1": 161, "symmetry": "Ag", "area_percent_of_strongest": null, "kinetic_energy_and_motion": "F 100%"}, {"frequency_cm-1": 169, "symmetry": "Bg", "area_percent_of_strongest": null, "kinetic_energy_and_motion": "F 100%"}, {"frequency_cm-1": 219, "symmetry": "Bg", "area_percent_of_strongest": null, "kinetic_energy_and_motion": "F 100%"}, {"frequency_cm-1": 253, "symmetry": "Ag", "area_percent_of_strongest": null, "kinetic_energy_and_motion": "F 100%; stretches Zn–F"}, {"frequency_cm-1": 273, "symmetry": "Bg", "area_percent_of_strongest": null, "kinetic_energy_and_motion": "F 100%; stretches Zn–F and Ag–F"}, {"frequency_cm-1": 317, "symmetry": "Ag", "area_percent_of_strongest": null, "kinetic_energy_and_motion": "F 100%; stretches Ag–F"}, {"frequency_cm-1": 362, "symmetry": "Bg", "area_percent_of_strongest": null, "kinetic_energy_and_motion": "F 100%; stretches Zn–F"}, {"frequency_cm-1": 458, "symmetry": "Ag", "area_percent_of_strongest": null, "kinetic_energy_and_motion": "F 100%; stretches Ag–F and Zn–F"}, {"frequency_cm-1": 496, "symmetry": "Bg", "area_percent_of_strongest": null, "kinetic_energy_and_motion": "F 100%; stretches Zn–F and Ag–F"}], "optical_modes_by_where_symmetry_allows_them": {"Raman": "6Ag + 6Bg", "infrared": "11Au + 10Bu"}, "mean_electronic_permittivity_in_PBEsol": null}, "structure": {"cell": {"a": 5.667, "b": 4.917, "c": 5.791, "beta": 106.8}, "sites": [["Ag", "2a", 0, 0, 0], ["Zn", "2d", 0.5, 0, 0.5], ["F", "4e", 0.1707, 0.1686, 0.4062], ["F", "4e", 0.3639, 0.6986, 0.6757]], "relaxed_in": "r²SCAN", "starting_structure": "a calculated one, made by putting other elements into a structure from the Materials Project or the Crystallography Open Database and relaxing it with the learned potential PET-OMat"}, "ground_state": {"method": "r²SCAN", "program": "dft", "energy_above_hull_meV_per_atom": 29, "magnetic_order": "antiferromagnetic"}, "notes_on_the_results": {"notes": ["By the unsettled areas, the line of largest area, at 147 cm⁻¹ and of symmetry Ag, has an efficiency of 143875 × 10⁻⁹ per cm and steradian, and 30% of the area of all the lines. Together, they have 480646 × 10⁻⁹ per cm and steradian.", "In the vibration at 147 cm⁻¹, with the largest move of an atom taken as 0.1 Å, the first-order changes of length include −0.04 to +0.04 Å for Zn–F (1.97 to 2.07 Å long, and changing most at 1.97) and −0.09 to +0.05 Å for Ag–F (2.05 to 2.42 Å long, and changing most at 2.42).", "For the three strongest lines by the unsettled areas, the sites with at least 15% of the kinetic energy are: F1 (63%) and F2 (37%) in the Ag line at 147 cm⁻¹; F1 (93%) in the Ag line at 458 cm⁻¹; F2 (61%) and F1 (39%) in the Ag line at 70 cm⁻¹. An element's sites are numbered in the structure's order.", "With a least direct gap of only 0.46 eV in PBEsol, the Raman strengths are rough, and in our test a gap of 1.2 eV gave ZnO the wrong strongest line. They grow fast as a gap narrows, so any error in the gap shows in them, and a laser of 2.33 eV that is near the real gap, or above it, gives other strengths, by resonance.", "A separate calculation of its harmonic spectrum, by frozen waves, found no imaginary mode at its own wavevectors.", "The remaining notes are on the crystal's structure and ground state.", "Started from a learned potential's guess instead, DFT relaxes the crystal into another form, with space group P2_1/c and 12.16 Å³ per atom, which is 3 meV per atom lower.", "Without a U, the gap in r²SCAN of a compound with moments on an open d shell can be several times too narrow."]}, "run_times": {"this_property": ["r²SCAN finite-difference Γ-point phonons with their ground state (24 atoms, 80 k-points, spin-polarised): 16 min on 16 vCPUs (Intel Xeon).", "PBEsol single point (24 atoms, 32 k-points, spin-polarised): 28 s on 4 vCPUs (Intel Xeon).", "PBEsol single point (24 atoms, 120 k-points, spin-polarised): 9 s on 16 vCPUs (AMD EPYC).", "PBEsol DFPT Raman tensors and χ⁽²⁾ with their ground state (24 atoms, 60 k-points, 192-point k-mesh for the field's response in a reduced basis, spin-polarised): 84 min on 16 vCPUs (Intel Xeon).", "PBEsol single point with band energies, 3 runs (24 atoms, 120 k-points, spin-polarised): from 10 s (bands at 10 k-points) to 72 s (bands at 143 k-points) on 16 vCPUs, summing to 2.2 min.", "Together these used 27 vCPU-hours."]}}